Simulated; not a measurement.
{"formula": "CaGeF6", "space_group": "P312", "property": "electric field gradients and quadrupole couplings", "method": {"name": "r²SCAN", "program": "dft", "known_error": "In our tests on 74 crystals, 83 quadrupole couplings of various elements lay typically 10% from the measured ones, and within 25% four times in five, though small ones can be far off."}, "notes": ["The gradients are for atoms at rest. Vzz is the tensor's principal value of largest size. A coupling is the size of eQVzz/h, for the isotope's tabulated quadrupole moment Q (Stone, IAEA, INDC(NDS)-0833, 2021).", "The remaining notes are on the crystal's structure and ground state.", "The gap of a halide in r²SCAN is typically 25 to 35% too narrow, by our tests."], "caution": "The crystal's structure or ground state is in some doubt; see the notes after the results.", "values": {"sites": {"Ca": {"Vzz_1e21_V_per_m2": -1.25, "asymmetry": 0.0, "Vzz_axis": "along c", "isotope": "43Ca", "quadrupole_coupling_size_MHz": 1.24, "highest_NQR_line_MHz": 0.265}, "Ge": {"Vzz_1e21_V_per_m2": -0.68, "asymmetry": 0.0, "isotope": "73Ge", "quadrupole_coupling_size_MHz": 3.23, "highest_NQR_line_MHz": 0.538}, "F": {"Vzz_1e21_V_per_m2": 14.0, "asymmetry": 0.1}}}, "structure": {"cell": {"a": 5.081, "c": 4.849}, "sites": [["Ca", "1a", 0, 0, 0], ["Ge", "1d", "1/3", "2/3", 0.5], ["F", "6l", 0.0474, 0.3768, 0.2833]], "relaxed_in": "r²SCAN", "starting_structure": "a calculated one from the Alexandria database"}, "ground_state": {"method": "r²SCAN", "program": "dft", "energy_above_hull_meV_per_atom": 7, "magnetic_order": "none"}, "notes_on_the_results": {"notes": ["The remaining notes are on the crystal's structure and ground state.", "The crystal lies 7 meV per atom above another structure of this formula, one built by analogy with a form of CaSnF₆, in space group R-3."]}, "run_times": {"this_property": ["r²SCAN single point with electric field gradients (8 atoms, 8×8×8 k-mesh): 10 s on 4 vCPUs (AMD EPYC)."]}}